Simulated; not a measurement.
{"formula": "RbH2PO4", "space_group": "I-42d", "property": "electric field gradients and quadrupole couplings", "method": {"name": "r²SCAN", "program": "dft", "known_error": "In our tests on 74 crystals, 83 quadrupole couplings of various elements lay typically 10% from the measured ones, and within 25% four times in five, though small ones can be far off."}, "notes": ["The gradients are for atoms at rest. Vzz is the tensor's principal value of largest size. A coupling is the size of eQVzz/h, for the isotope's tabulated quadrupole moment Q (Stone, IAEA, INDC(NDS)-0833, 2021).", "Our tests had no ²H. Where water or a CH₃, NH₃ or NH₄ group turns, a measured coupling is an average, and can be far smaller.", "The remaining notes are on the crystal's structure and ground state.", "A real form can lie above another if it is made at high pressure or temperature. DFT can also misrank two forms, as r²SCAN puts rutile above anatase, and hcp Co above bcc.", "The gap in r²SCAN is typically 20 to 30% too narrow, by our tests."], "caution": "The crystal's structure or ground state is in some doubt; see the notes after the results.", "structure": {"cell": {"a": 7.565, "c": 7.265}, "sites": [["Rb", "4a", 0, 0, 0], ["H", "8d", 0.3639, 0.25, 0.125], ["P", "4b", 0, 0, 0.5], ["O", "16e", 0.0916, 0.6406, 0.8711]], "relaxed_in": "r²SCAN", "starting_structure": "a calculated one from the Materials Project"}, "values": {"sites": {"Rb": {"Vzz_1e21_V_per_m2": -3.01, "asymmetry": 0.0, "Vzz_axis": "along c", "isotope": "87Rb", "quadrupole_coupling_size_MHz": 9.72, "highest_NQR_line_MHz": 4.86}, "H": {"Vzz_1e21_V_per_m2": 0.48, "asymmetry": 0.13, "isotope": "2H", "quadrupole_coupling_size_MHz": 0.033, "highest_NQR_line_MHz": 0.026}, "P": {"Vzz_1e21_V_per_m2": 0.5, "asymmetry": 0.0}, "O": {"Vzz_1e21_V_per_m2": 9.22, "asymmetry": 0.53, "isotope": "17O", "quadrupole_coupling_size_MHz": 5.71, "highest_NQR_line_MHz": 1.63}}}, "ground_state": {"method": "r²SCAN", "program": "dft", "energy_above_hull_meV_per_atom": 10, "magnetic_order": "none"}, "notes_on_the_results": {"notes": ["The remaining notes are on the crystal's structure and ground state.", "The crystal lies 10 meV per atom above another structure of this formula, one from the Materials Project in space group Fdd2."]}, "run_times": {"this_property": ["r²SCAN single point with electric field gradients (16 atoms, 192 k-points): 10 s on 4 vCPUs (AMD EPYC)."]}}